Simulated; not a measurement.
{"formula": "TlSn2Br5", "space_group": "I4/mcm", "property": "surface energy and band edges", "of": {"face": "(0 0 1)", "termination": "half a plane of Sn2Br, with 2 Br at 1.99 Å beneath it as cut"}, "method": {"name": "r²SCAN+rVV10 on a slab, with HSE06 for the band edges that are marked so", "program": "dft", "known_error": "In our tests on ten faces, ionisation energies were on average 0.4 eV off in HSE06 and 0.8 in r²SCAN, and up to 1.1 and 1.7 too low (MgO), and seven faces' affinities 0.3 and 0.4 eV off on average, and up to 0.9 and 1.2; the surface energy is untested."}, "notes": ["The cut leaves half of one plane on each side, and a face that ends in a whole plane can have very different values.", "The cut breaks 11.6 Sn–Br (2.77 to 3.06 Å) and 2.9 Tl–Br (3.56 Å) bonds per nm², besides 11.6 Sn–Br (3.42 Å) contacts, for the two new faces together.", "The slab is bare and stoichiometric. A learned potential (PET-OMat) chose its cut and starting positions, from which r²SCAN+rVV10 relaxed it, with its middle held. A reconstruction may have been missed.", "The remaining notes are on the crystal's structure and ground state.", "Without spin–orbit coupling, the gap in r²SCAN+rVV10 of a halide of Tl or Pb is typically about 10% too narrow."], "values": {"surface_energy_J_per_m2": 0.3, "ionisation_energy_eV": 5.89, "electron_affinity_eV": 3.38, "ionisation_energy_hse06_eV": 6.12, "electron_affinity_hse06_eV": 3.14, "gap_at_face_eV": 2.51, "tensile_surface_stress_averaged_over_directions_N_per_m": 0.3, "outer_atoms_move_out_from_slab_middle_A": {"Sn": {"least": -0.43, "greatest": -0.23}, "Br": 0.32}}, "structure": {"cell": {"a": 8.291, "c": 14.249}, "sites": [["Tl", "4a", 0, 0, 0.25], ["Sn", "8h", 0.1749, 0.6749, 0], ["Br", "4c", 0, 0, 0], ["Br", "16l", 0.1604, 0.6604, 0.3606]], "relaxed_in": "r²SCAN+rVV10", "starting_structure": "a calculated one from the Materials Project", "slab": {"atoms": 48, "thickness_A": 21.4, "surface_cell": {"a": 8.29, "b": 8.29, "gamma": 90.0}}}, "ground_state": {"method": "r²SCAN+rVV10", "program": "dft", "energy_above_hull_meV_per_atom": 0, "magnetic_order": "none"}, "notes_on_the_results": {"notes": ["Relaxing forms new Sn–Br bonds of 2.61 Å in place of severed ones.", "The values leave out spin–orbit coupling, which takes the crystal's gap from 2.51 to 2.45 eV, and can move both band edges.", "Another cut of this face gives 0.22 J/m²."]}, "run_times": {"this_property": ["The learned potential PET-OMat, first guess at the structure, which DFT may not use (16 atoms): 7 s on 4 vCPUs (Intel Xeon).", "The learned potential PET-OMat, screening and relaxations of candidate slabs, 3 runs (at most 128 atoms): from 92 s (1 face) to 8.1 min (13 faces) on 16 vCPUs, summing to 12 min.", "r²SCAN+rVV10 relaxation in a fixed cell, 7 runs (cell with vacuum): from 11 s (32 atoms, 4 k-points, 6 steps) to 1.7 min (96 atoms, 2 k-points, 6 steps) on 16 vCPUs, summing to 6.2 min.", "r²SCAN+rVV10 single point, 11 runs: from 9 s (32 atoms, 9 k-points, cell with vacuum) to 1.9 min (96 atoms, 6 k-points, cell with vacuum) on 16 vCPUs, summing to 6.2 min.", "r²SCAN+rVV10 single point, 4 runs: from 18 s (16 atoms, 36 k-points) to 54 s (32 atoms, 4 k-points, cell with vacuum) on 4 vCPUs (Intel Xeon), summing to 2.3 min.", "r²SCAN+rVV10 single point with band energies, 4 runs (cell with vacuum): from 28 s (48 atoms, 9 k-points, bands at 11 k-points) to 3.7 min (96 atoms, 6 k-points, bands at 14 k-points) on 16 vCPUs, summing to 6.5 min.", "r²SCAN+rVV10 single point with band energies, 2 runs (16 atoms, bands at 1 k-point): 11 s (3×3×3 k-mesh) and 11 s (16 k-points) on 4 vCPUs (Intel Xeon).", "HSE06 single point with band energies (16 atoms, 3×3×3 k-mesh, bands at 2 k-points): 14 s on 16 vCPUs (AMD EPYC).", "HSE06 single point, 4 runs (cell with vacuum): from 51 s (32 atoms, 4 k-points) to 2.6 min (64 atoms, 2 k-points) on 16 vCPUs (Intel Xeon), summing to 6.7 min.", "r²SCAN+rVV10 relaxation in a fixed cell (64 atoms, 4 k-points, cell with vacuum, 7 steps): 5 s on one H100 GPU.", "Together these used 10 vCPU-hours and 5 s of an H100.", "These runs were for 4 cuts of its faces together."]}}